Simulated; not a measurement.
{"formula": "Ca2Y4Sb3N2", "space_group": "I4/mmm", "property": "Bader charges", "method": {"name": "r²SCAN+rVV10, with Bader's analysis of the density", "program": "our DFT code", "known_error": "In our tests on over 100 crystals, our DFT code's and VASP's mean charges of an element differed by 0.01 e in the median, and by about 0.3 e at most, in perchlorates, where our DFT code's match a calculation with all the electrons."}, "notes": ["A Bader charge is not an oxidation state: in a salt it's usually smaller, and in an alloy it also counts how the atoms share the space.", "Our own script averages the atoms' charges, and gives any maximum of the density on a bond between two like atoms of a non-metal or metalloid to those atoms.", "Electrons between the atoms, as in an electride, count as an atom's unless the density has a maximum there.", "The values leave out spin–orbit coupling."], "structure": {"cell": {"a": 4.687, "c": 24.802}, "sites": [["Ca", "4e", 0, 0, 0.3063], ["Y", "8g", 0, 0.5, 0.0853], ["Sb", "2a", 0, 0, 0], ["Sb", "4e", 0, 0, 0.1766], ["N", "4e", 0, 0, 0.4035]], "relaxed_in": "r²SCAN+rVV10", "starting_structure": "a calculated one from the Alexandria database"}, "values": {"mean_charges_e": {"Ca": 1.43, "Y": 1.74, "Sb": -1.97, "N": -1.95}, "mean_basin_volumes_Å3": {"Ca": 15.1, "Y": 15.7, "Sb": 47.6, "N": 18.4}}, "ground_state": {"method": "r²SCAN+rVV10", "program": "our DFT code", "energy_above_hull_meV_per_atom": 104, "magnetic_order": "none"}, "run_times": {"this_property": ["Our DFT code, r²SCAN+rVV10 single point with Bader charges (11 atoms, 324 k-points): 81 s on 4 vCPUs (Intel Xeon)."]}}